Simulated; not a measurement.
{"formula": "La5Y2In4", "space_group": "P2/m", "property": "altermagnetism and spin splitting", "method": {"name": "r²SCAN", "program": "dft", "known_error": "Its classing of a given order agreed with a second analysis for all 137 antiferromagnets in our tests, so it is as sure as the calculated order and structure."}, "caution": "The crystal's structure or ground state is in some doubt; see the notes after the results.", "values": {"is_altermagnet": false, "largest_spin_moment_within_a_sphere_μB": 0.31}, "structure": {"cell": {"a": 9.021, "b": 3.437, "c": 10.989, "beta": 95.47}, "sites": [["La", "1a", 0, 0, 0], ["La", "2m", 0.0382, 0, 0.338], ["La", "2m", 0.3435, 0, 0.8621], ["Y", "2m", 0.4245, 0, 0.3616], ["In", "2n", 0.263, 0.5, 0.5737], ["In", "2n", 0.3005, 0.5, 0.1302]], "relaxed_in": "r²SCAN", "starting_structure": "a calculated one from the Alexandria database"}, "ground_state": {"method": "r²SCAN", "program": "dft", "energy_above_hull_meV_per_atom": 94, "magnetic_order": "antiferromagnetic", "kind_of_order_is_decided_in_this_method": false}, "notes_on_the_results": {"notes": ["In the calculated order, spins are parallel out to 3.90 Å, and opposed in all of the La3–La3 pairs at 3.94 Å and in none of the La1–La3 pairs at 4.96 Å. An element's sites are numbered as they come in the structure. The real crystal's pattern can be another.", "It isn't an altermagnet, since a translation takes one spin's atoms to the other's, which makes the two spins' bands the same at every k-point. None of the orders that were searched is one.", "The remaining notes are on the crystal's structure and ground state.", "The magnetic order is undecided, since the lowest states are too close to rank with confidence. DFT often gives a metal weak moments that the real one lacks, so this one's may not be real."]}}